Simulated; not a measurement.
{"formula": "Y5Ag2Sb", "space_group": "I4/mcm", "property": "optical response and colour of a metal", "method": {"name": "r²SCAN", "program": "dft", "known_error": "In our tests on 21 metals, its reflectance near 633 nm missed the measured one by 4 percentage points in the median, but by 19 to 28 in copper, TiN and AuAl₂, and in an earlier test by 38 in VN."}, "notes": ["The spectrum is that of independent particles, without local fields or spin–orbit coupling. The free electrons' damping isn't calculated, but taken as 0.1 eV. The transitions between bands are smeared by 0.1 eV, and their lifetimes, which would smooth peaks and dips, are left out.", "A reflectance is a flat surface's at normal incidence, and the colour is that of its mirror reflection in daylight. They and ε are means over polarisations. The film is free-standing and has that mean ε, and the sunlight is AM1.5G. The sphere is far smaller than the wavelength, and a value for a range is a mean over photon energy. The dip is the lowest clear local minimum from 390 to 750 nm, and its place is only rough.", "r²SCAN puts the filled d bands of Ag too high, so any transitions from them begin too low, in a true metal by some tenths of an eV.", "The lowest plasmon is taken as the first energy at which ε₁ rises through zero with an ε₂ under 2, or under 5 if that zero is sharp. The strongest peak of energy loss can lie far higher. Over 8 eV ε₁ often grazes zero, so the plasmon can be many eV wide, and another zero could have counted. Its energy hasn't been tested against measurement."], "values": {"unscreened_plasma_energy_of_free_electrons_eV": 2.08, "least_unscreened_plasma_energy_over_polarisations_eV": 1.91, "polarisation_of_plasmon_and_onset": "along c", "lowest_plasmon_eV": 12.99, "interband_onset_eV": null, "reflectance_percent": {"450 nm": 36, "550 nm": 47, "633 nm": 53, "650 nm": 54}, "permittivity_at_633_nm": {"ε1": -4.3, "ε2": 12}, "dip_in_reflectance": {"wavelength_nm": 400, "reflectance_percent": 31}, "interband_ε2": {"0.5 eV": 58, "0.75 eV": 49, "1 eV": 39, "1.25 eV": 26, "1.5 eV": 19, "2 eV": 11, "3 eV": 6.9, "5 eV": 6.0}, "plasmonic_quality_−ε1/ε2_at_633_nm": 0.37, "colour_CIELAB": {"L*": 74, "a*": 1, "b*": 12, "C*": 12}, "sunlight_absorbed_by_an_opaque_piece_percent": 45, "daylight_through_a_10_nm_film_percent": 42, "width_of_hyperbolic_range_eV": 0.0, "absorption_of_a_small_sphere_in_water_um2_per_um3": {"400 to 700 nm": 26, "700 to 1350 nm": 6.6}, "mean_interband_ε2_from_800_to_2500_nm": 37}, "structure": {"cell": {"a": 8.094, "c": 13.136}, "sites": [["Y", "4c", 0, 0, 0], ["Y", "16l", 0.1554, 0.6554, 0.1466], ["Ag", "8h", 0.3663, 0.8663, 0], ["Sb", "4a", 0, 0, 0.25]], "relaxed_in": "r²SCAN", "starting_structure": "a calculated one from the Alexandria database"}, "ground_state": {"method": "r²SCAN", "program": "dft", "energy_above_hull_meV_per_atom": 17, "magnetic_order": "none"}, "notes_on_the_results": {"notes": ["The free electrons' plasma energy is 2.08 eV (1.9 across c and 2.4 along c). The plasmon is given for light polarised along c, where the crystal conducts best. That polarisation's ε₁ first rises through zero at 0.38 eV, but with an ε₂ of 80 that is too damped to count as a plasmon. The lowest zero that is sharp, or has little loss, is the plasmon at 12.99 eV.", "Up to 8 eV, the mean ε₂ of the transitions between bands has local peaks of 9.3 at 4.1 eV and 7.5 at 5.9 eV. For light polarised along c, the ε₂ of the transitions between bands is already over 1 at 0.3 eV, the lowest energy that is looked at, so no onset is given. A clear window, in which it stays under 1 just above the plasmon, is looked for only where the plasmon lies under 5 eV.", "At 633 nm, by axis, ε is −3.0 + 10i across c and −6.9 + 15i along c. Depending on the polarisation, it reflects 50% across c and 60% along c, a contrast of 10 points.", "Between 0.5 and 5 eV, a small sphere of it in water absorbs with its most prominent peak at 2.72 eV, where its cross-section for each volume is 35 μm² per μm³ and ε is −2.2 + 5.0i for the polarisation that absorbs most. By 5 eV that cross-section has risen further, to 64. The sphere's plasmon needs ε₁ near −3.5 and a small ε₂.", "From 4.87 eV to 5.63 eV, ε₁ is negative for one polarisation and positive for another, and that is the widest of several such stretches. But to count as hyperbolic it has to be larger in size than ε₂ in both, and no such range is 0.05 eV wide. Within that stretch it comes nearest at 5.28 eV, where ε is 1.1 + 5.8i across c and −1.1 + 5.5i along c."]}, "run_times": {"this_property": ["r²SCAN single point with independent-particle optics (16 atoms, 144 k-points, 36-point k-mesh for the optics, 277 bands, k·p interpolation between the k-points): 3.1 min on 4 vCPUs (Intel Xeon)."]}}